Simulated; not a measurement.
{"formula": "Cs2Na3InO4", "space_group": "P2_1/c", "property": "refractive index and optical absorption", "method": {"name": "r²SCAN by independent particles, moved to HSE06's gap, without excitons, local fields, phonons or spin–orbit coupling", "program": "dft", "known_error": "In our tests on 54 crystals with direct gaps over 1.2 eV, it missed the refractive index measured below the gap by 3% on average, while Abbe numbers were about a quarter too high, and absorption near the edge was often only half the measured."}, "notes": ["The onsets share the error of HSE06's gap. In our tests on 31 oxides and halides of Zn, Cd, Ga, In, Ge, Sn or Sb, HSE06's gap was nearly always narrower than the measured one, by 0.55 eV on average.", "The remaining notes are on the crystal's structure and ground state.", "The gap in r²SCAN is typically 20 to 30% too narrow, by our tests."], "structure": {"cell": {"a": 6.347, "b": 10.177, "c": 12.49, "beta": 111.71}, "sites": [["Cs", "4e", 0.2171, 0.2285, 0.1085], ["Cs", "4e", 0.2226, 0.0025, 0.8642], ["Na", "4e", 0.111, 0.7451, 0.2006], ["Na", "4e", 0.1369, 0.0105, 0.4314], ["Na", "4e", 0.409, 0.5283, 0.7944], ["In", "4e", 0.3982, 0.7158, 0.0641], ["O", "4e", 0.2383, 0.5653, 0.1223], ["O", "4e", 0.2586, 0.1798, 0.3502], ["O", "4e", 0.2791, 0.6896, 0.8865], ["O", "4e", 0.287, 0.6075, 0.6085]], "relaxed_in": "r²SCAN", "starting_structure": "a calculated one from the Materials Project"}, "values": {"refractive_index_at_long_wavelengths": 1.78, "electronic_permittivity": 3.15, "refractive_index_at_589_nm": 1.82, "refractive_index_at_589_nm_by_polarisation": {"at 29° from a": 1.81, "along b": 1.82, "at 50° from c": 1.83}, "birefringence_at_long_wavelengths": 0.017, "birefringence_at_589_nm": 0.019, "abbe_number": 22, "onset_of_direct_absorption_at_1_per_μm_eV": 3.73, "onset_above_band_gap_eV": 0.06, "onset_of_direct_absorption_at_10_per_μm_eV": 4.42, "direct_absorption_at_589_nm_per_μm": 0, "efficiency_of_an_ideal_solar_cell_0.5_μm_thick_by_direct_absorption_percent": 0.5}, "ground_state": {"method": "r²SCAN", "program": "dft", "energy_above_hull_meV_per_atom": 0, "magnetic_order": "none"}, "notes_on_the_results": {"notes": ["Every transition is moved up by 0.85 eV, which makes the least direct gap 3.67 eV, as in HSE06. That is also its band gap.", "The transition across r²SCAN's least direct gap, at Γ, is allowed: its Kane energy 2|p|²/m is 1.21 eV, as a mean over polarisations. That is summed over the 2 transitions within about 0.03 eV of the lowest. Another strong transition lies only 0.10 eV higher, and isn't counted.", "Some polarisation reaches 1 per μm at 3.68 eV, and at 3.78 eV all of them do, a spread of 0.10 eV. The first polarisation lies at 18° from c and the last along b, 90° apart.", "Up to 11 eV, the mean ε₂, smoothed by 0.1 eV, has peaks of 2.3 at 5.3 eV and 2.8 at 7.2 eV."]}, "run_times": {"this_property": ["HSE06 single point with band energies (40 atoms, 12 k-points, bands at 7 k-points): 35 s on 32 vCPUs (AMD EPYC).", "r²SCAN single point with independent-particle optics (40 atoms, 24 k-points, 12-point k-mesh for the optics, 310 bands, k·p interpolation between the k-points): 49 s on 16 vCPUs (AMD EPYC).", "r²SCAN single point with independent-particle optics (40 atoms, 24 k-points, 1 k-point for the optics, 70 empty bands): 29 s on 16 vCPUs (AMD EPYC).", "Together these used 39 vCPU-minutes."]}}